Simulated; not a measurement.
{"formula": "Ba2YTaO6", "space_group": "Fm-3m", "property": "Bader charges", "method": {"name": "r²SCAN, with Bader's analysis of the density", "program": "our DFT code", "known_error": "In our tests on over 100 crystals, our DFT code's and VASP's mean charges of an element differed by 0.01 e in the median, and by about 0.3 e at most, in perchlorates, where our DFT code's match a calculation with all the electrons."}, "notes": ["A Bader charge is not an oxidation state: in a salt it's usually smaller, and in an alloy it also counts how the atoms share the space.", "Our own script averages the atoms' charges, and gives any maximum of the density on a bond between two like atoms of a non-metal or metalloid to those atoms.", "The values leave out spin–orbit coupling.", "The remaining notes are on the crystal's structure and ground state.", "In a wide-gap oxide of Ti, V, Nb, Ta, Mo or W, the gap in r²SCAN is typically 0 to 15% below the measured edge of absorption, by our tests."], "values": {"mean_charges_e": {"Ba": 1.59, "Y": 2.21, "Ta": 3.0, "O": -1.4}, "mean_basin_volumes_Å3": {"Ba": 23.1, "Y": 11.8, "Ta": 8.8, "O": 14.1}}, "structure": {"cell": {"a": 8.458}, "sites": [["Ba", "8c", 0.25, 0.25, 0.25], ["Y", "4a", 0, 0, 0], ["Ta", "4b", 0.5, 0.5, 0.5], ["O", "24e", 0.2643, 0, 0]], "relaxed_in": "r²SCAN", "starting_structure": "a calculated one from the Materials Project"}, "ground_state": {"method": "r²SCAN", "program": "our DFT code", "energy_above_hull_meV_per_atom": 0, "magnetic_order": "none"}, "run_times": {"this_property": ["Our DFT code, r²SCAN single point with Bader charges (10 atoms, 7×7×7 k-mesh): 5 s on 4 vCPUs (AMD EPYC)."]}}